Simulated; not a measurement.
{"formula": "K3HoBr6", "space_group": "P2_1/c", "property": "refractive index and optical absorption", "method": {"name": "r²SCAN+rVV10 by independent particles, moved to HSE06's gap, without excitons, local fields, phonons or spin–orbit coupling", "program": "our DFT code", "known_error": "We have no test with 4f electrons held in the core, and in our tests on 54 other crystals with direct gaps over 1.2 eV, it missed the refractive index measured below the gap by 3% on average."}, "notes": ["The 4f electrons of Ho are held in the core, so every transition from or to them is missing, and the real crystal can absorb light below these onsets.", "The onsets rest on HSE06's gap, which is too narrow in such halides, and leave out excitons, which lower a real edge and so take back part of that error. In our tests on five, that gap lay from 1.5 eV under the measured edge of absorption to 0.3 above it.", "The remaining notes are on the crystal's structure and ground state.", "Ho is calculated as trivalent, with its 4f electrons held in the core, so their moment and levels are left out. Its PAW file is pslibrary's, regenerated with an added f projector that was set by agreement with VASP.", "The gap in r²SCAN+rVV10 is usually too narrow, but the 4f levels that are left out, above all Pr's and Tb's, can really lie inside a wide gap, and make the real one narrower still."], "values": {"refractive_index_at_long_wavelengths": 1.72, "electronic_permittivity": 2.94, "refractive_index_at_589_nm": 1.75, "birefringence_at_long_wavelengths": 0.007, "birefringence_at_589_nm": 0.008, "abbe_number": 33, "onset_of_direct_absorption_at_1_per_μm_eV": 5.93, "onset_above_band_gap_eV": 0.03, "onset_of_direct_absorption_at_10_per_μm_eV": 6.04, "direct_absorption_at_589_nm_per_μm": 0, "efficiency_of_an_ideal_solar_cell_0.5_μm_thick_by_direct_absorption_percent": 0.0}, "structure": {"cell": {"a": 7.507, "b": 8.305, "c": 13.126, "beta": 123}, "sites": [["K", "2a", 0, 0, 0], ["K", "4e", 0.2081, 0.0933, 0.7471], ["Ho", "2d", 0.5, 0, 0.5], ["Br", "4e", 0.138, 0.1689, 0.4422], ["Br", "4e", 0.2726, 0.7124, 0.4278], ["Br", "4e", 0.4044, 0.0511, 0.2667]], "relaxed_in": "r²SCAN+rVV10", "starting_structure": "a calculated one from the Open Quantum Materials Database"}, "ground_state": {"method": "r²SCAN+rVV10", "program": "our DFT code", "energy_above_hull_meV_per_atom": 11, "magnetic_order_without_4f_moments": "none"}, "notes_on_the_results": {"notes": ["Every transition is moved up by 0.70 eV, which makes the least direct gap 5.90 eV, as in HSE06. That is also its band gap.", "The transition across r²SCAN+rVV10's least direct gap, at Γ, is weak: its Kane energy 2|p|²/m is 0.27 eV, as a mean over polarisations. The first transition at that point whose mean Kane energy is 1 eV or more lies 0.18 eV higher.", "The polarisations' onsets lie close together: their spread, from where one reaches 1 per μm to where all do, is 0.05 eV.", "Up to 13 eV, the mean ε₂, smoothed by 0.1 eV, has peaks of 4.5 at 6.5 eV and 5.0 at 9.0 eV."]}, "run_times": {"this_property": ["Our DFT code, HSE06 single point with band energies (20 atoms, 8 k-points, bands at 6 k-points): 3.8 min on 16 vCPUs (Intel Xeon).", "Our DFT code, r²SCAN+rVV10 single point with independent-particle optics (20 atoms, 24 k-points, 12-point k-mesh for the optics, 207 bands, k·p interpolation between the k-points): 3.0 min on 4 vCPUs (Intel Xeon).", "Our DFT code, r²SCAN+rVV10 single point with independent-particle optics (20 atoms, 24 k-points, 1 k-point for the optics, 73 empty bands): 25 s on 16 vCPUs (Intel Xeon).", "Together these used 79 vCPU-minutes."]}}